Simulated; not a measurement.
{"reaction": "[Au(H₂O)₂]⁺ + C₆H₅N₃ ⇌ [Au(C₆H₅N₃)(H₂O)]⁺ + H₂O", "what": "Binding of C₆H₅N₃, to give Au(I) with 1 × benzotriazole, at a net charge of +1", "ligand": {"name": "benzotriazole", "as_a_neutral_molecule": "C₆H₅N₃", "SMILES_without_its_movable_protons,_and_with_its_donors_numbered": "c12ccccc1[n-:1][n:2][n:3]2"}, "about": "An equilibrium in water at 25 °C and infinite dilution, of the sort that decides what wet etches, cleans and polishes dissolve and keep in solution. A complex here has one central atom, and is given in its lowest form found, with whatever number of bound waters that has. Ions and ligands are crossed to fill series, so many of these species would really precipitate, polymerise or react further, or form too slowly to be seen, and none of that is considered.", "series": ["Binding of C₆H₅N₃, to give M(I) with 1 × benzotriazole, at a net charge of +1", "Binding of L, with a charge of 0, to give Au(I) with 1 × L, at a net charge of +1", "Binding of C₆H₅N₃, to give Au(I) with n × benzotriazole, at a net charge of +1"], "method": {"solvent": "There are two models of the water, both inside a continuum. The fuller one gives each solute 12 explicit outer waters, beyond any that are bound to its centre. The other has no outer waters. The continuum has no hydrogen bonds, and hydrates small or highly charged ions too weakly, so without outer waters a reaction that neutralises charge is often too favourable by many powers of ten.", "structures": "The learned potential OrbMol-v2, with a cheap continuum and corrections from DFT, searched the number of bound waters, the donors, the protons' places, the shape and the conformation. The lowest forms were then relaxed in B3LYP-D4 by PySCF, in C-PCM water with SMD's radii, with def2-SVP on H to F, def2-TZVP on heavier atoms (less the main groups' f functions), and diffuse functions on N, chalcogens and halogens. They were ranked by their free energy in ωB97M-V, the main method, less 8 kJ/mol for each bound water, which is our estimate of its gain from outer waters. The lowest was given outer waters, as were any close second and any likely form with one or two more bound waters, which may last only among outer ones. The lowest of those was then taken, by that method and the potential's vibrations, or by DFT's own where those were in doubt. It's used in every method. The model with no outer waters uses the form from which that cluster was begun, which needn't be its own lowest. Except under its clusters, a species is described below as it is with no outer waters.", "outer_waters": "The learned potential searched about 250 arrangements of the outer waters on that form, and B3LYP-D4 relaxed the whole of the likeliest cluster in which the solute keeps its protons and ligands. Its vibrations are from one-sided differences of DFT's forces, less the potential's estimate of their anharmonic error. A solute X has the chemical potential of X(H₂O)₁₂, less that of (H₂O)₁₂ at a twelfth of the liquid's concentration. One minimum so stands for the liquid's many arrangements. Bound waters may come off as it relaxes, which leaves more than 12 outer ones, and those further ones are subtracted at water's own chemical potential. The solute's conformation isn't searched again among the waters, so it may keep an inner hydrogen bond that they would really open. A free ligand, or an ion with only water's ligands, usually has the mean of two or three independent searches. Any CCSD(T) value with outer waters is ωB97M-V's, plus what CCSD(T) changes in the reaction without them, in which each proton is for this counted as H₃O⁺ less H₂O. There is none if a species has another form among the waters.", "free_energies": "All methods share the terms for nuclear motion: a rigid rotor with B3LYP-D4's unscaled harmonic vibrations, from differences of its forces, with Grimme's free-rotor entropy for modes under about 100 cm⁻¹. Small imaginary wavenumbers, which waters' nearly free turns often give, count as real. The terms include the spin's multiplicity and the symmetry number, which for a complex and its clusters is that of its donors on the nearest ideal polyhedron, halved if it's chiral and its ligand isn't. A linear complex has the whole molecule's, if that is larger. Other forms, conformers and orbital degeneracy aren't counted. Solutes are at 1 mol/L, and water is the pure liquid.", "energies": "Final energies are single points by PySCF, in the def2-TZVPD basis with density fitting, in SMD's continuum of water at 25 °C, with SMD18's radii for Br and I and at least 2 Å for each metal. Elements past Kr have def2's scalar-relativistic core potentials, and there is no other relativity, no spin–orbit coupling and no counterpoise correction. The second continuum is C-PCM, with 1.2 times the van der Waals radii (1.32 Å for H, and at least 2.4 Å for metals) and no surface tensions. The values in a vacuum are on the same structures. There most ions with two or more negative charges don't bind their last electrons, which only the basis holds in. CCSD(T) is a composite estimate of its basis limit in a vacuum, with ωB97M-V's solvation energy added: Hartree–Fock in quadruple zeta, MP2's correlation extrapolated from triple and quadruple zeta (both by PySCF), and Psi4's DLPNO-CCSD(T) less its local MP2 in triple zeta, with its normal cut-offs, but for a tight one on pairs and looser ones on triples. The bases are jun-cc-pV(n+d)Z for H, B to F and Al to Cl, cc-pwCVnZ for the d block, and aug-cc-pwCVnZ less its highest diffuse shell for the heavier p block, with core potentials from Cu on. The d block's outer cores and the heavier p block's d shells are correlated, and other cores are frozen. On 14 small reactions of ours, the local approximation was 0.014 eV (0.6% of their mean size) from canonical CCSD(T) on average, and at most 0.04 eV (3%), and bound every complex a little too weakly.", "water": "With outer waters, a water molecule's chemical potential is the step from (H₂O)₁₂ to (H₂O)₁₃, by the means of about 16 searches of each. Without them, it's that of one molecule in the continuum, at 55.34 mol/L.", "properties": "Charges, spins and Wiberg's bond orders are of ωB97M-V's orbitals in SMD, in intrinsic atomic orbitals that are built on the free atoms' Hartree–Fock orbitals. The frontier levels are that calculation's too, where the lowest empty one is often a diffuse state, and the dipole is about the centre of mass.", "tests": "Of 464 species that were searched again with twice the starts, 13 came out over 14 kJ/mol lower with outer waters, which is 2.5 powers of ten in a constant, and 13 as much higher. The largest fall was 25 kJ/mol. Of 925 searches of outer waters on ions that had several, 1 ended over 25 kJ/mol above their middle one, or the lower of two. Such a stray is left out, but wouldn't be noticed in a complex with a ligand, which nearly always has only one. In 189 reactions with no outer waters, ωB97M-V/def2-QZVPPD was 2.9 kJ/mol from the main method on average (4.2% of their free energies' mean size). In 189 reactions with no outer waters, ωB97M-V by Psi4 was 0.9 kJ/mol from the main method on average (1.3% of their free energies' mean size).", "runs": "The runs below include those on rival forms, whose warnings needn't apply to the forms that are used."}, "results": [{"model": "with 12 outer waters", "equation": "[Au(H₂O)₂]⁺ + C₆H₅N₃ ⇌ [Au(C₆H₅N₃)(H₂O)]⁺ + H₂O", "known_error": "Against 553 binding constants that were measured, or follow from measured constants, ωB97M-V's values with 12 outer waters were 2.5 powers of ten off on average (50% of their mean size), with a mean error of +1.8. The other methods' average misses were: PBE0-D3(BJ) 3.3, r²SCAN-D4 2.9, CCSD(T) 2.5 (on 131). Between like-charged cases that differ only in the ion or the ligand, the 2741 changes were off by 67% of their measured mean size, and 92% of the 1754 of a power of ten or more had the right sign. Within one oxidation state, the 2708 changes were off by 67% of their measured mean size, and 92% of the 1736 of a power of ten or more had the right sign. The check of ωB97M-V, whose marks were 2 powers of ten, 50% and 85%, was missed. For the 270 with a ligand that we class, like this one, as binding by one donor, the mean error was +0.3, with a standard deviation of 1.9. For the 8 with this case's charges, the mean error was +0.3, with a standard deviation of 1.5. Too few have this ion or this ligand to give an error for those.", "scatter": "Independent searches of one solute's outer waters scatter by about 6 kJ/mol, which here is a standard deviation of about 1.3 in the value.", "log₁₀ K of binding": {"ωB97M-V": 8.5, "PBE0-D3(BJ)": 9.9, "r²SCAN-D4": 9.2, "CCSD(T)": 10.1}, "agreement": "The 4 methods agree in sign, and span 1.6, or 19% of ωB97M-V's value. They share the structures and the model of the water, whose errors aren't in that spread."}, {"model": "with no outer waters", "equation": "[Au(H₂O)₂]⁺ + C₆H₅N₃ ⇌ [Au(C₆H₅N₃)(H₂O)]⁺ + H₂O", "known_error": "Against 553 binding constants that were measured, or follow from measured constants, ωB97M-V's values with no outer waters were 9.3 powers of ten off on average (185% of their mean size), with a mean error of +9.3. The other methods' average misses were: PBE0-D3(BJ) 10.0, r²SCAN-D4 10.1, LC-ωPBE-D3(BJ) 10.4, CCSD(T) 9.1 (on 188). Between like-charged cases that differ only in the ion or the ligand, the 2741 changes were off by 121% of their measured mean size, and 93% of the 1754 of a power of ten or more had the right sign. Within one oxidation state, the 2708 changes were off by 120% of their measured mean size, and 93% of the 1736 of a power of ten or more had the right sign. The check of ωB97M-V, whose marks were 2 powers of ten, 50% and 85%, was missed. For the 270 with a ligand that we class, like this one, as binding by one donor, the mean error was +6.9, with a standard deviation of 5.1. For the 8 with this case's charges, the mean error was +3.2, with a standard deviation of 1.3. Too few have this ion or this ligand to give an error for those.", "log₁₀ K of binding": {"ωB97M-V": 9.2, "PBE0-D3(BJ)": 11.1, "r²SCAN-D4": 11.2, "LC-ωPBE-D3(BJ)": 10.8, "CCSD(T)": 10.8}, "agreement": "The 5 methods agree in sign, and span 2.0, or 22% of ωB97M-V's value. They share the structures and the model of the water, whose errors aren't in that spread.", "in_another_continuum": {"ωB97M-V in C-PCM": 10.8}}], "free_energy's_parts_kJ_per_mol": {"ωB97M-V energy in a vacuum": -141.9, "ωB97M-V SMD solvation": 72.7, "B3LYP-D4 nuclear motion, with spin and symmetry": 16.6, "total with no outer waters": -52.6, "ωB97M-V change to the model with outer waters": 4.1, "total with 12 outer waters": -48.5}, "species": [{"species": "[Au(H₂O)₂]⁺", "spin": "singlet", "coordination_number": 2, "shape": "linear", "bonds_to_the_centre": [{"donor": "H₂O", "B3LYP-D4_lengths_Å": [2.071, 2.071], "ωB97M-V_bond_orders": [0.32, 0.32]}], "ωB97M-V_charges_e": {"Au": 0.61, "H₂O, on average": 0.2}, "most_positive_proton": {"on": "O", "ωB97M-V_charge_e": 0.456, "B3LYP-D4_bond_length_Å": 0.975}, "ωB97M-V_levels_eV": {"highest filled": -10.307, "lowest empty": 0.31}, "ωB97M-V_dipole_D": 3.7, "ωB97M-V_SMD_solvation_energy_kJ_per_mol": -307.2, "CCSD_T1_diagnostic": 0.0131, "B3LYP-D4_zero_point_energy_kJ_per_mol": 132.3, "B3LYP-D4_symmetric_stretch_of_the_bonds_to_the_centre_cm⁻¹": 413, "symmetry_number": 2, "searched": {"relaxations by the learned potential": 264, "constitutions ranked by DFT": 5, "forms that DFT began to relax": 6}, "its_clusters_with_outer_waters": [{"hydrogen_bonds_given_to_the_outer_waters": 4, "hydrogen_bonds_taken_from_them": 1, "ωB97M-V_charge_on_them_e": 0.39, "B3LYP-D4_bonds_to_the_centre_Å": {"H₂O": [2.047, 2.049]}, "ωB97M-V_chemical_potential_less_that_with_no_outer_waters_kJ_per_mol": -19.6}, {"hydrogen_bonds_given_to_the_outer_waters": 4, "hydrogen_bonds_taken_from_them": 0, "ωB97M-V_charge_on_them_e": 0.42, "B3LYP-D4_bonds_to_the_centre_Å": {"H₂O": [2.046, 2.055]}, "ωB97M-V_chemical_potential_less_that_with_no_outer_waters_kJ_per_mol": -24.2}, {"hydrogen_bonds_given_to_the_outer_waters": 4, "hydrogen_bonds_taken_from_them": 0, "ωB97M-V_charge_on_them_e": 0.4, "B3LYP-D4_bonds_to_the_centre_Å": {"H₂O": [2.044, 2.048]}, "ωB97M-V_chemical_potential_less_that_with_no_outer_waters_kJ_per_mol": -22.8}]}, {"species": "C₆H₅N₃", "spin": "singlet", "the_ligands'_movable_protons_are_on": {"ring N (like atom 1)": 1}, "most_positive_proton": {"on": "N", "ωB97M-V_charge_e": 0.377, "B3LYP-D4_bond_length_Å": 1.019}, "ωB97M-V_most_negative_donor's_charge_e": -0.27, "ωB97M-V_levels_eV": {"highest filled": -8.981, "lowest empty": 0.652}, "ωB97M-V_dipole_D": 5.94, "ωB97M-V_SMD_solvation_energy_kJ_per_mol": -43.2, "CCSD_T1_diagnostic": 0.0121, "B3LYP-D4_zero_point_energy_kJ_per_mol": 279.1, "symmetry_number": 1, "searched": {"relaxations by the learned potential": 176, "constitutions ranked by DFT": 2, "forms that DFT began to relax": 2}, "its_clusters_with_outer_waters": [{"hydrogen_bonds_given_to_the_outer_waters": 1, "hydrogen_bonds_taken_from_them": 2, "ωB97M-V_charge_on_them_e": -0.08, "ωB97M-V_chemical_potential_less_that_with_no_outer_waters_kJ_per_mol": 19.0}, {"hydrogen_bonds_given_to_the_outer_waters": 1, "hydrogen_bonds_taken_from_them": 2, "ωB97M-V_charge_on_them_e": -0.08, "ωB97M-V_chemical_potential_less_that_with_no_outer_waters_kJ_per_mol": 19.6}, {"hydrogen_bonds_given_to_the_outer_waters": 1, "hydrogen_bonds_taken_from_them": 2, "ωB97M-V_charge_on_them_e": -0.07, "ωB97M-V_chemical_potential_less_that_with_no_outer_waters_kJ_per_mol": 11.4}]}, {"species": "[Au(C₆H₅N₃)(H₂O)]⁺", "spin": "singlet", "coordination_number": 2, "shape": "linear", "opposite_each_other": ["H₂O and ring N (like atom 1) of C₆H₅N₃"], "bonds_to_the_centre": [{"donor": "ring N (like atom 1) of C₆H₅N₃", "B3LYP-D4_lengths_Å": [2.009], "ωB97M-V_bond_orders": [0.45]}, {"donor": "H₂O", "B3LYP-D4_lengths_Å": [2.084], "ωB97M-V_bond_orders": [0.28]}], "ωB97M-V_charges_e": {"Au": 0.56, "C₆H₅N₃": 0.26, "H₂O": 0.18}, "the_ligands'_movable_protons_are_on": {"ring N (like atom 1)": 1}, "most_positive_proton": {"on": "O", "ωB97M-V_charge_e": 0.455, "B3LYP-D4_bond_length_Å": 0.975}, "ωB97M-V_levels_eV": {"highest filled": -9.357, "lowest empty": 0.089}, "ωB97M-V_dipole_D": 2.08, "ωB97M-V_SMD_solvation_energy_kJ_per_mol": -247.0, "CCSD_T1_diagnostic": 0.0124, "B3LYP-D4_zero_point_energy_kJ_per_mol": 352.1, "symmetry_number": 1, "searched": {"relaxations by the learned potential": 220, "constitutions ranked by DFT": 13, "forms that DFT began to relax": 9}, "B3LYP-D4_harmonic_wavenumbers_cm⁻¹": "88i 70 80 146 156 222 244 308 436 442 458 551 576 579 656 667 698 758 773 793 800 887 918 991 1014 1034 1070 1131 1147 1194 1264 1310 1331 1361 1432 1433 1484 1545 1589 1652 1679 3197 3206 3218 3225 3561 3709 3776", "B3LYP-D4_atoms_Å": "Au 0.000 0.000 0.000; C -0.449 3.927 -1.422; C -0.553 5.312 -1.216; C -0.487 5.733 0.103; C -0.325 4.820 1.182; C -0.222 3.453 0.978; C -0.288 3.019 -0.357; N -0.224 1.767 -0.929; N -0.332 1.854 -2.229; N -0.465 3.130 -2.532; H -0.677 6.007 -2.048; H -0.563 6.799 0.326; H -0.280 5.214 2.199; H -0.098 2.744 1.797; O 0.232 -1.855 0.920; H -0.565 3.402 -3.512; H 1.050 -1.925 1.446; H -0.496 -2.076 1.529", "its_clusters_with_outer_waters": [{"hydrogen_bonds_given_to_the_outer_waters": 3, "hydrogen_bonds_taken_from_them": 1, "ωB97M-V_charge_on_them_e": 0.26, "B3LYP-D4_bonds_to_the_centre_Å": {"ring N (like atom 1) of C₆H₅N₃": [2.012], "H₂O": [2.053]}, "ωB97M-V_chemical_potential_less_that_with_no_outer_waters_kJ_per_mol": -10.5}], "the_first_cluster's_B3LYP-D4_atoms_Å": "Au 0.000 0.000 0.000; C -0.045 3.978 -1.380; C 0.103 5.363 -1.189; C 0.449 5.764 0.092; C 0.644 4.833 1.151; C 0.498 3.469 0.964; C 0.147 3.053 -0.332; N -0.079 1.811 -0.874; N -0.385 1.932 -2.141; N -0.369 3.208 -2.459; H -0.047 6.072 -2.003; H 0.578 6.828 0.300; H 0.915 5.213 2.138; H 0.645 2.746 1.769; O 0.075 -1.848 0.890; H -0.602 3.481 -3.458; H 0.924 -2.322 0.611; H -0.695 -2.407 0.565; O 1.357 -5.167 -1.226; H 2.052 -5.838 -1.306; H 1.766 -4.403 -0.738; O 1.576 -1.740 -3.985; H 2.047 -1.753 -4.832; H 1.182 -2.653 -3.874; O -0.803 -0.347 -3.818; H -0.665 0.415 -3.214; H 0.086 -0.764 -3.920; O -0.947 3.702 -5.049; H -1.121 2.805 -5.441; H -1.767 4.203 -5.178; O 2.275 -2.977 0.052; H 2.614 -2.304 -0.597; H 2.976 -3.089 0.740; O -1.389 1.194 -6.016; H -1.162 0.578 -5.273; H -0.783 0.959 -6.735; O -1.056 -5.792 -0.111; H -1.537 -6.348 -0.743; H -0.166 -5.648 -0.519; O -1.966 -2.701 -2.820; H -1.987 -2.769 -1.841; H -1.630 -1.803 -3.037; O 0.318 -4.068 -3.563; H -0.536 -3.660 -3.275; H 0.692 -4.488 -2.754; O -1.933 -3.253 -0.065; H -2.756 -3.179 0.443; H -1.690 -4.220 -0.060; O 4.181 -3.373 1.991; H 4.982 -2.842 1.855; H 3.861 -3.108 2.868; O 3.032 -1.101 -1.758; H 2.651 -0.267 -1.440; H 2.525 -1.311 -2.582"}], "run_times": ["a search by a learned potential (OrbMol-v2, with a cheap continuum), with single points by B3LYP-D4 in C-PCM water in PySCF, 3 runs (3 to 14 atoms): 18 to 173 s each on 8 vCPUs (AMD EPYC).", "relaxation of the likeliest forms by B3LYP-D4 in C-PCM water, in PySCF, 4 runs (3 to 14 atoms): 17 to 103 s each on 4 vCPUs (AMD EPYC).", "a search by a learned potential (OrbMol-v2, with a cheap continuum), with single points and forces by B3LYP-D4 in C-PCM water in PySCF (10 atoms): 76 s on 8 vCPUs (AMD EPYC).", "vibrations by B3LYP-D4 in C-PCM water, in PySCF, 3 runs (3 to 14 atoms): 5 to 401 s each on 4 vCPUs (AMD EPYC).", "def2-TZVPD single points in PySCF, in four functionals in SMD water, and in ωB97M-V also in C-PCM and a vacuum, 6 runs (3 to 18 atoms): 11 to 647 s each on 4 vCPUs (AMD EPYC, Intel Xeon).", "a search for forms with more bound waters by a learned potential (OrbMol-v2, with a cheap continuum), with single points by B3LYP-D4 in C-PCM water in PySCF, 2 runs (10 to 21 atoms): 23 to 63 s each on 8 vCPUs (AMD EPYC, Intel Xeon).", "a search of outer waters by a learned potential (OrbMol-v2, with a cheap continuum), 7 runs (43 to 54 atoms): 537 to 1,341 s each on 32 vCPUs (AMD EPYC).", "relaxation with outer waters by B3LYP-D4 in C-PCM water, in PySCF, 7 runs (43 to 54 atoms): 338 to 928 s each on 16 vCPUs (AMD EPYC, Intel Xeon).", "vibrations with outer waters by B3LYP-D4 in C-PCM water, in PySCF, 11 runs (43 to 54 atoms): 1,050 to 2,443 s each on 32 vCPUs (AMD EPYC, Intel Xeon).", "def2-TZVPD single points in PySCF, in three functionals in SMD water, 3 runs (43 atoms): 1,108 to 1,358 s each on 8 vCPUs (AMD EPYC, Intel Xeon).", "def2-TZVPD single points in PySCF, in three functionals in SMD water, 3 runs (50 atoms): 852 to 1,136 s each on 16 vCPUs (AMD EPYC, Intel Xeon).", "a search by a learned potential (OrbMol-v2, with a cheap continuum), with single points and forces by B3LYP-D4 in C-PCM water in PySCF (21 atoms): 294 s on 16 vCPUs (AMD EPYC).", "relaxation of the likeliest forms by B3LYP-D4 in C-PCM water, in PySCF, 2 runs (18 to 21 atoms): 143 to 431 s each on 8 vCPUs (AMD EPYC, Intel Xeon).", "vibrations by B3LYP-D4 in C-PCM water, in PySCF (18 atoms): 368 s on 16 vCPUs (Intel Xeon).", "def2-TZVPD single points in PySCF, in three functionals in SMD water (54 atoms): 1,596 s on 32 vCPUs (AMD EPYC)."]}